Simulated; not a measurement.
{"formula": "Al4C2SeS", "space_group": "I-4", "property": "Raman spectrum", "method": {"name": "harmonic modes at Γ, from force constants, Born charges and Raman tensors by perturbation theory in r²SCAN, with Placzek's formula for a powder's areas at 532 nm and 300 K, off resonance", "program": "The DFT code, with our own scripts for the modes, their symmetries and their areas", "known_error": "In our tests on 40 insulators, half of 110 measured Raman lines were met within 1.4%, and nine in ten within 7%; the line of largest area was the one that is measured strongest in 8 of 10 crystals (whose spectra we took from memory), and no efficiency was set against a measured one."}, "notes": ["Strongest means of largest area. Widths aren't calculated, and a narrow line may stand taller.", "Only a few kinds of bond are examined in naming a mode's motion, so it may also stretch others.", "The remaining notes are on the crystal's structure and ground state.", "The gap in r²SCAN is typically 20 to 30% too narrow, by our tests."], "caution": "Some of these results are doubtful; see the notes after them.", "structure": {"cell": {"a": 5.099, "c": 9.741}, "sites": [["Al", "8g", 0.1685, 0.2448, 0.1273], ["C", "2a", 0, 0, 0], ["C", "2c", 0, 0.5, 0.25], ["Se", "2b", 0, 0, 0.5], ["S", "2d", 0, 0.5, 0.75]], "relaxed_in": "r²SCAN", "starting_structure": "a calculated one from the Open Quantum Materials Database"}, "values": {"lines_allowed_by_symmetry": 15, "strongest_line_cm-1": 371, "strongest_line_percent_of_area": 23, "strongest_line_efficiency_1e-9_per_cm_per_sr": 62, "total_efficiency_1e-9_per_cm_per_sr": 270, "lines": [{"frequency_cm-1": 174, "symmetry": "E", "area_percent_of_strongest": 10, "kinetic_energy_and_motion": "Al 53%, Se 32%"}, {"frequency_cm-1": 203, "symmetry": "B", "area_percent_of_strongest": 4, "kinetic_energy_and_motion": "Se 61%, Al 25%"}, {"frequency_cm-1": 267, "symmetry": "E", "area_percent_of_strongest": 14, "kinetic_energy_and_motion": "Al 64%, Se 23%"}, {"frequency_cm-1": 279, "symmetry": "B", "area_percent_of_strongest": 21, "kinetic_energy_and_motion": "S 50%, Al 40%"}, {"frequency_cm-1": 308, "symmetry": "E", "area_percent_of_strongest": 14, "kinetic_energy_and_motion": "Al 57%, S 26%"}, {"frequency_cm-1": 324, "symmetry": "E", "area_percent_of_strongest": 16, "kinetic_energy_and_motion": "Al 50%, S 44%"}, {"frequency_cm-1": 334, "symmetry": "B", "area_percent_of_strongest": 37, "kinetic_energy_and_motion": "Al 71%, S 27%"}, {"frequency_cm-1": 357, "symmetry": "B", "area_percent_of_strongest": 17, "kinetic_energy_and_motion": "Al 92%"}, {"frequency_cm-1": 371, "symmetry": "A", "area_percent_of_strongest": 100, "kinetic_energy_and_motion": "Al 100%"}, {"frequency_cm-1": 396, "symmetry": "A", "area_percent_of_strongest": 50, "kinetic_energy_and_motion": "Al 100%"}, {"frequency_cm-1": 506, "symmetry": "A", "area_percent_of_strongest": 5, "kinetic_energy_and_motion": "Al 100%"}, {"frequency_cm-1": 642, "symmetry": "E", "area_percent_of_strongest": 56, "kinetic_energy_and_motion": "C 92%; stretches Al–C"}, {"frequency_cm-1": 713, "symmetry": "B", "area_percent_of_strongest": 49, "kinetic_energy_and_motion": "C 95%; stretches Al–C"}, {"frequency_cm-1": 715, "symmetry": "E", "area_percent_of_strongest": 29, "kinetic_energy_and_motion": "C 75%, Al 24%; stretches Al–C"}, {"frequency_cm-1": 760, "symmetry": "B", "area_percent_of_strongest": 13, "kinetic_energy_and_motion": "C 77%, Al 23%; stretches Al–C"}], "optical_modes_by_where_symmetry_allows_them": {"Raman": "3A", "Raman and infrared": "6B + 6E"}, "mean_electronic_permittivity": 6.32}, "ground_state": {"method": "r²SCAN", "program": "dft", "energy_above_hull_meV_per_atom": 8, "magnetic_order": "none"}, "notes_on_the_results": {"notes": ["In the vibration at 371 cm⁻¹, with the largest move of an atom taken as 0.1 Å, the first-order changes of length include +0.03 to +0.05 Å for Al–C (1.96 Å long), −0.10 Å for Al–S (2.42 Å long) and −0.02 Å for Al–Se (2.47 Å long).", "For the three strongest lines, the sites with at least 15% of the kinetic energy are: Al (100%) in the A line at 371 cm⁻¹; C1 (48%) and C2 (44%) in the E line at 642 cm⁻¹; Al (100%) in the A line at 396 cm⁻¹. An element's sites are numbered in the structure's order.", "With a least direct gap of only 1.87 eV in r²SCAN, the Raman strengths are rough, and in our test a gap of 1.2 eV gave ZnO the wrong strongest line. They grow fast as a gap narrows, so any error in the gap shows in them, and a laser of 2.33 eV that is near the real gap, or above it, gives other strengths, by resonance.", "Polar modes are given at their transverse frequencies, with only the Raman area that is scattered within about 15 cm⁻¹ of those. Their longitudinal and oblique waves scatter at other frequencies, up to 838 cm⁻¹, and are left out of the lines, the total and the shares.", "A separate calculation of its harmonic spectrum, by frozen waves, found no imaginary mode at its own wavevectors."]}, "run_times": {"this_property": ["r²SCAN DFPT Γ-point phonons, permittivity and Born charges with their ground state (8 atoms, 128 k-points, further k-points of its own for the field's response): 23 s on 16 vCPUs (AMD EPYC).", "r²SCAN DFPT Raman tensors and χ⁽²⁾ with their ground state (8 atoms, 5×5×5 k-mesh, 7×7×7 k-mesh for the density and further k-points of its own for the field's response): 57 s on 16 vCPUs (AMD EPYC).", "Together these used 21 vCPU-minutes."]}}